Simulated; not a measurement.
{"formula": "CuZn2GaTe4", "space_group": "I-42m", "property": "Seebeck coefficient against doping and temperature", "of": {"carriers": "electrons"}, "method": {"name": "Boltzmann equation at a constant relaxation time, on r²SCAN's bands with spin–orbit coupling and without rVV10", "program": "The DFT code and BoltzTraP2 26.3.1"}, "notes": ["BoltzTraP2 interpolated the bands from 183 k-points that symmetry leaves distinct, and misses further points near the edges by about 1 meV.", "Each mass is that of one parabolic band with as many electrons and the same conductivity or Seebeck coefficient. Those are of the electrons alone, and count the undoped crystal's own among them.", "The values without an axis are for grains of all orientations side by side.", "While one sign of carrier conducts, the coefficient depends on how the relaxation time changes with energy, and not on its length. The second set of values has scattering in proportion to the density of states, which in doped crystals missed measurements by more, nearly always falling short, and sometimes had the wrong sign.", "Doping only moves the Fermi level in the static crystal's bands, which is crude at 10²¹ per cm³. Phonon drag and polarons are left out, and whether the crystal can be so doped or so heated isn't calculated.", "The remaining notes are on the crystal's structure and ground state.", "r²SCAN+rVV10 puts Cu's and Ag's filled d levels too high, so such a compound's gap is typically 0.6 to 1.1 eV too narrow, and can close.", "With spin–orbit coupling a gap in r²SCAN+rVV10 is usually too narrow, so it needn't be nearer the real one than the gap without."], "caution": "Some of these results are doubtful; see the notes after them.", "structure": {"cell": {"a": 6.041, "c": 12.051}, "sites": [["Cu", "2a", 0, 0, 0], ["Zn", "4d", 0, 0.5, 0.25], ["Ga", "2b", 0, 0, 0.5], ["Te", "8i", 0.245, 0.245, 0.1228]], "relaxed_in": "r²SCAN+rVV10", "starting_structure": "a calculated one from the Materials Project"}, "values": {"net_doping_per_cm3": [1e+18, 1e+19, 1e+20, 1e+21], "seebeck_coefficient_microvolt_per_K": {"300 K": [-393, -206, -74, -35], "600 K": [-502, -308, -145, -65], "900 K": [-567, -384, -207, -89]}, "seebeck_coefficient_with_scattering_by_density_of_states_microvolt_per_K": {"300 K": [-326, -147, -25, 16], "600 K": [-423, -230, -63, 21], "900 K": [-478, -290, -108, 10]}, "seebeck_coefficient_by_axis_microvolt_per_K": {"a": {"300 K": [-395, -207, -76, -39], "600 K": [-506, -312, -150, -71], "900 K": [-575, -391, -214, -96]}, "c": {"300 K": [-388, -201, -68, -19], "600 K": [-492, -297, -133, -40], "900 K": [-546, -366, -187, -61]}}, "conductivity_over_relaxation_time_1e18_per_ohm_m_s": {"300 K": [0.12, 1.2, 9.5, 48], "600 K": [0.1, 0.98, 8.4, 45], "900 K": [0.08, 0.78, 6.9, 41]}, "conductivity_over_relaxation_time_by_axis_1e18_per_ohm_m_s": {"a": {"300 K": [0.13, 1.2, 10, 57], "600 K": [0.11, 1.1, 9.3, 54], "900 K": [0.089, 0.86, 7.8, 49]}, "c": {"300 K": [0.11, 1.0, 7.7, 30], "600 K": [0.083, 0.81, 6.6, 27], "900 K": [0.063, 0.6, 5.2, 24]}}, "undoped_seebeck_coefficient_microvolt_per_K": {"600 K": -279, "900 K": -154}, "undoped_seebeck_coefficient_with_scattering_by_density_of_states_microvolt_per_K": {"600 K": -460, "900 K": -265}, "undoped_seebeck_coefficient_by_axis_microvolt_per_K": {"a": {"600 K": -318, "900 K": -195}, "c": {"600 K": -189, "900 K": -54}}, "undoped_conductivity_over_relaxation_time_1e18_per_ohm_m_s": {"600 K": 0.0003, "900 K": 0.014}, "undoped_conductivity_over_relaxation_time_by_axis_1e18_per_ohm_m_s": {"a": {"600 K": 0.00031, "900 K": 0.015}, "c": {"600 K": 0.00027, "900 K": 0.012}}, "undoped_carriers_of_each_sign_per_cm3": {"600 K": 1900000000000000.0, "900 K": 1.1e+17}, "fermi_level_above_the_conduction_band_bottom_eV": {"300 K": [-0.05, 0.02, 0.15, 0.39], "600 K": [-0.17, -0.04, 0.12, 0.37], "900 K": [-0.32, -0.14, 0.06, 0.34]}, "conductivity_mass_in_electron_masses": {"300 K": [0.23, 0.24, 0.3, 0.58], "600 K": [0.28, 0.29, 0.34, 0.63], "900 K": [0.36, 0.36, 0.41, 0.69]}, "seebeck_mass_in_electron_masses": {"300 K": [0.46, 0.47, 0.55, 1.2], "600 K": [0.53, 0.54, 0.63, 1.1], "900 K": [0.65, 0.66, 0.73, 1.1]}, "highest_power_factor_over_relaxation_time_1e10_W_per_m_K2_s": {"300 K": 5.9, "600 K": 20, "900 K": 36}, "doping_at_that_power_factor_per_cm3": {"300 K": 7e+20, "600 K": 5e+20, "900 K": 4e+20}, "seebeck_coefficient_at_that_power_factor_microvolt_per_K": {"300 K": -40, "600 K": -83, "900 K": -125}, "with_a_coefficient_of_at_least_100_microvolt_per_K": {"highest_power_factor_over_relaxation_time_1e10_W_per_m_K2_s": {"300 K": 5.6, "600 K": 20}, "doping_at_that_power_factor_per_cm3": {"300 K": 3e+19, "600 K": 3e+20}, "seebeck_coefficient_at_that_power_factor_microvolt_per_K": {"300 K": -132, "600 K": -100}}, "gap_of_these_bands_eV": 1.0}, "ground_state": {"method": "r²SCAN+rVV10", "program": "dft", "energy_above_hull_meV_per_atom": 5, "magnetic_order": "none"}, "notes_on_the_results": {"notes": ["The undoped crystal's own electrons and holes change the coefficient by 10 μV/K or more up to 10¹⁸ per cm³ at 900 K, and the second set's often at heavier doping and lower temperature too. Those values hang on the gap, and on giving electrons and holes the same relaxation time. r²SCAN usually makes a gap too narrow. HSE06 gives these bands a gap of 1.54 eV.", "The bands have a gap of 1.00 eV, against a gap of 1.20 eV without spin–orbit coupling.", "Within 0.3 eV of their bottom, the conduction bands have minima at Γ (one valley), at the zone-boundary point k = (0.5, 0.5, 0) (2 valleys, 0.01 eV higher) and at the zone-boundary point k = (0, 0, 1) (one valley, 0.23 eV higher). Here k is in the reciprocal axes of the conventional cell. Valleys with a barrier of under 15 meV between them count as one.", "The undoped values hang on the gap, and the coefficient above all on the assumption that electrons and holes have the same relaxation time. At 600 K they hold only for a perfect crystal, since a real one's defects can outnumber so few carriers. At 300 K the gap is too wide for the sums to give them.", "The highest power factor is sought among the dopings of 10¹⁷ to 10²¹ per cm³ that give the coefficient the carriers' own sign, and leave the Fermi level within 0.5 eV of the gap. At 300 and 600 K its coefficient is under 100 μV/K in size, so the carriers' own conduction of heat would leave a poor thermoelectric."], "on_the_method": {"known_error": "In our only tests with gaps over 1 eV in r²SCAN, on three oxides and TiCoSb, whose gaps reach 2.2 eV, it fell short of all 14 measured coefficients, typically by a third."}}, "run_times": {"this_property": ["r²SCAN single point, 2 runs (8 atoms): 11 s (75 k-points) and 18 s (200 k-points) on 4 vCPUs (AMD EPYC).", "r²SCAN single point with band energies, 2 runs (8 atoms, 75 k-points): 15 s (bands at 17 k-points) and 20 s (bands at 49 k-points) on 4 vCPUs (AMD EPYC).", "r²SCAN+SOC single point with band energies, 4 runs (8 atoms, 75 k-points): from 18 s (bands at 27 k-points) to 39 s (bands at 91 k-points) on 16 vCPUs (AMD EPYC), summing to 1.8 min.", "BoltzTraP2, band interpolation and Boltzmann transport (8 atoms, 16 bands, 183 irreducible k-points): 11 s on 4 vCPUs (AMD EPYC).", "BoltzTraP2, band interpolation and search for valleys (8 atoms, 16 bands, 183 irreducible k-points): 8 s on 4 vCPUs (AMD EPYC).", "Together these used 34 vCPU-minutes."]}}